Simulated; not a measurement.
{"formula": "CdZn3Se4", "space_group": "P-4m2", "property": "point defect", "of": {"defect": "interstitial Se"}, "method": {"name": "r²SCAN+rVV10 supercell at one k-point, searched from several starting structures in PBEsol, corrected for its size, and set against HSE06's band edges", "program": "VASP 6.6.1, with our DFT code for the band edges and the permittivity, and pydefect 0.10.1 for the correction", "known_error": "This sort of defect wasn't checked systematically, but donors' levels deeper than 0.1 eV were 0.4 eV from measured ones on average, and anion vacancies' 0.6 eV; formation energies were 0.5 eV off for Schottky and Frenkel pairs, nearly all in halides, and a like calculation of neutral oxygen vacancies was 0.8 eV off."}, "notes": ["Charges from +2 to −2 were calculated, in a supercell of 64 atoms whose images lie 11.5 Å apart. There, at one mean-value k-point, away from Γ, VASP relaxed 16 defect structures with PBEsol, and then, with r²SCAN+rVV10, the best at each charge that the defect held. A relaxation stops, often at its first step in the second functional, once it is predicted to gain under 4 meV more in the first or 8 meV in the second, and that gain is counted. One that runs out of steps may have up to 50 meV left. The size correction (after Kumagai and Oba) uses a static permittivity of 9.5 to 9.6 by axis.", "The remaining notes are on the crystal's structure and ground state.", "The gap in r²SCAN+rVV10 is typically 20 to 30% too narrow, by our tests."], "caution": "Some of these results are doubtful; see the notes after them.", "structure": {"cell": {"a": 4.051, "c": 11.604}, "sites": [["Cd", "1a", 0, 0, 0], ["Zn", "1d", 0, 0, 0.5], ["Zn", "2f", 0.5, 0.5, 0.2616], ["Se", "2g", 0, 0.5, 0.1432], ["Se", "2g", 0, 0.5, 0.6192]], "relaxed_in": "r²SCAN+rVV10", "starting_structure": "a calculated one from the Alexandria database"}, "values": {"host_band_gap_eV": 2.11, "stable_charges": [1, 0], "transition_levels": [{"charges": "+1/0", "above_valence_band_eV": 0.23, "below_conduction_band_eV": 1.88}], "formation_energy_with_fermi_level_at_valence_band_top_eV": {"+2": 1.75, "+1": 1.52, "0": 1.75, "-1": 4.54, "-2": 6.67}, "formation_energy_with_fermi_level_in_mid_gap_eV": 1.75, "growth_for_these_energies": {"favours_the_defect": "most", "chemical_potentials_from_elements_at_0_K_eV": {"Se": 0.0}, "in_equilibrium_with": ["the phases into which the crystal would decompose, in its place", "elemental Se"]}, "opposite_growth": {"chemical_potentials_from_elements_at_0_K_eV": {"Se": -1.45}, "in_equilibrium_with": ["the phases into which the crystal would decompose, in its place", "elemental Cd", "solid ZnSe from the Materials Project"], "adds_to_formation_energy_eV": 1.45}, "unpaired_electrons": {"+1": 1, "0": 0}, "capture_of_a_carrier": {"charge_before": 1, "captures": "electron", "zero_phonon_line_eV": 1.88, "relaxation_energy_eV": 0.23, "mean_phonon_energy_meV": 26, "huang_rhys_factor": 8.9, "classical_barrier_to_nonradiative_capture_eV": 2.95, "emission_peak_if_radiative_eV": 1.65, "emission_width_at_300_K_eV": 0.27}}, "ground_state": {"method": "r²SCAN+rVV10", "program": "our DFT code", "energy_above_hull_meV_per_atom": 10, "magnetic_order": "none"}, "notes_on_the_results": {"notes": ["Aligned by the mean electrostatic potential, HSE06's valence-band top lies 0.31 eV below r²SCAN+rVV10's, and its conduction-band bottom 0.26 eV above r²SCAN+rVV10's, whose gap is 1.54 eV with the supercell's settings. Unless it is said below, a deep level stays put while those edges move, so its depth changes by that edge's shift.", "At a charge of 0, it has 1 Zn at 2.38 Å, 1 Se at 2.39 Å and 2 Cd at 2.80 to 2.83 Å, and one Se atom has moved 1.3 Å away from it. At a charge of +1, with one unpaired electron and 69% of the atoms' spin on two Se, it has 1 Se at 2.31 Å and 1 Zn at 2.43 Å, and one Se atom has moved 1.3 Å away from it.", "At a charge of +2 it or the atoms near it can rearrange, but the best such structure that was found misses being stable by 0.23 eV where it comes nearest: it has 3 Se at 2.58 Å, 1 Zn at 2.79 Å and 2 Cd at 2.83 Å.", "These energies put the crystal 10 meV per atom above its competing phases of other formulas, which is within the functional's error, so it is taken as level with them, which narrows the chemical potentials' range or fixes them.", "At a charge of +1 the defect can capture an electron from the conduction-band bottom, which frees 1.88 eV. The atoms then move, by 2.6 amu^½ Å in mass-weighted distance, and give 0.23 eV to phonons, so the emission peaks at 1.65 eV. Of that relaxation, 0.08 eV is the correction for the cell's size, mostly for the ions' polarisation beyond it. The motion and its forces are only those within the cell. By the forces that set off that motion, the phonons' mean energy is 26 meV, and so the Huang–Rhys factor is 8.9. That makes the band 0.18 eV wide at half its height in the cold, and 0.27 eV at 300 K. The two states' parabolas cross 3.0 eV up, which is the classical barrier to capture without light. Any error in HSE06's gap passes into these energies. Stiff modes rule the phonons' mean energy, so the Huang–Rhys factor is a lower bound. In our tests in GaN, this method's emission peaks were 0.15 to 0.9 eV too low.", "The level (+1/0) lies inside r²SCAN's own valence band, and would leave the gap if it moved with that edge to HSE06's. Each charge's spin was chosen in PBEsol, at a k-point that splits degenerate levels, so a higher one may be the true one. Only its likeliest places were calculated, so a lower one may have been missed. Only the nearest neighbours are listed, so longer bonds may be left out."]}, "run_times": {"this_property": ["Our DFT code, r²SCAN single point, 2 runs (8 atoms): 9 s (50 k-points) and 14 s (196 k-points) on 4 vCPUs (AMD EPYC).", "Our DFT code, r²SCAN single point with band energies, 3 runs (8 atoms): from 7 s (50 k-points, bands at 3 k-points) to 16 s (50 k-points, bands at 58 k-points) on 4 vCPUs (AMD EPYC), summing to 33 s.", "Our DFT code, HSE06 single point (8 atoms, 50 k-points): 25 s on 16 vCPUs (AMD EPYC).", "Our DFT code, r²SCAN DFPT Γ-point phonons, permittivity and Born charges with their ground state (8 atoms, 100 k-points, 324-point k-mesh for the density and further k-points of its own for the field's response): 54 s on 16 vCPUs (AMD EPYC).", "pydefect, finite-size charge corrections, 16 runs: 2 to 4 s each on 4 vCPUs (AMD EPYC), summing to 42 s.", "Its runs, timed or not, include those on the perfect crystal, and any on an element, but not those behind its hull of competing phases."]}}